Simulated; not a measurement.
{"formula": "FePd6Bi", "space_group": "Fm-3m", "property": "plasma frequency and Fermi velocity", "method": {"name": "r²SCAN", "program": "The DFT code and BoltzTraP2 26.3.1", "known_error": "In our tests on 28 metals, its plasma frequencies missed the measured ones by 13% in the median and were mostly too high, most of all in the magnets Fe and FeSn, at 1.7 and 2.6 times the measured."}, "notes": ["BoltzTraP2 interpolated the bands from 4336 irreducible k-points. The sums over the Fermi surface are at 300 K, without spin–orbit coupling, averaged over magnetic domains. The plasma frequency is Drude's, unscreened. All electrons are taken to have one mean free path λ, which isn't calculated. Correlations that make electrons heavier are left out.", "These are the figures of the magnetic order that is given, and can change much with that order.", "The remaining notes are on the crystal's structure and ground state.", "r²SCAN puts the magnetic metals Cr, Fe and Co too low in energy beside many of their compounds, so one that has been made can seem unstable, most of all where that element is among its competing phases.", "r²SCAN can give a metal moments that are too large, or that the real one lacks, and can choose the wrong order."], "structure": {"cell": {"a": 7.967}, "sites": [["Fe", "4a", 0, 0, 0], ["Pd", "24d", 0, 0.25, 0.25], ["Bi", "4b", 0.5, 0.5, 0.5]], "relaxed_in": "r²SCAN", "starting_structure": "a calculated one, made by putting other elements into a structure from the Materials Project or the Crystallography Open Database and relaxing it with the learned potential PET-OMat"}, "values": {"plasma_frequency_eV": 1.81, "rms_fermi_velocity_1e5_m_per_s": 3.55, "resistivity_times_mean_free_path_1e-16_ohm_m2": 56.2}, "ground_state": {"method": "r²SCAN", "program": "dft", "energy_above_hull_meV_per_atom": 41, "magnetic_order": "antiferromagnetic"}, "notes_on_the_results": {"notes": ["On their own k-mesh, these sums have 0.16 states per eV and atom at the Fermi level."]}, "run_times": {"this_property": ["r²SCAN single point with band energies, 35 runs (16 atoms, 392 k-points, spin-polarised): from 33 s (bands at 160 k-points) to 2.6 min (bands at 310 k-points) on 16 vCPUs, summing to 38 min.", "BoltzTraP2, band interpolation and Boltzmann transport, 5 runs (16 atoms): from 6 s (18 bands, 35 irreducible k-points) to 21 s (20 bands, 1,513 irreducible k-points) on 4 vCPUs (AMD EPYC), summing to 49 s.", "BoltzTraP2, band interpolation and Boltzmann transport (16 atoms, 20 bands, 4,336 irreducible k-points): 1.7 min on 32 vCPUs (AMD EPYC).", "Together these used 11 vCPU-hours."]}}